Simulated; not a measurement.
{"formula": "BaTi2P2O", "space_group": "P4/mmm", "property": "electric field gradients and quadrupole couplings", "method": {"name": "r²SCAN", "program": "dft", "known_error": "In our tests on 74 crystals, none a known magnet or with a U, 83 quadrupole couplings lay typically 10% from the measured ones, but small ones can be far off, and in four salts with nearly degenerate d orbitals Fe's Mössbauer splittings were mostly 1.6 to 3 times too large."}, "notes": ["The gradients are for atoms at rest. Vzz is the tensor's principal value of largest size. A coupling is the size of eQVzz/h, for the isotope's tabulated quadrupole moment Q (Stone, IAEA, INDC(NDS)-0833, 2021)."], "caution": "Some of these results are doubtful; see the notes after them.", "structure": {"cell": {"a": 4.003, "c": 7.136}, "sites": [["Ba", "1a", 0, 0, 0], ["Ti", "2e", 0, 0.5, 0.5], ["P", "2h", 0.5, 0.5, 0.2645], ["O", "1b", 0, 0, 0.5]], "relaxed_in": "r²SCAN", "starting_structure": "a calculated one from the Alexandria database"}, "values": {"sites": {"Ba": {"Vzz_1e21_V_per_m2": -2.56, "asymmetry": 0.0, "isotope": "137Ba", "quadrupole_coupling_size_MHz": 14.6, "highest_NQR_line_MHz": 7.29}, "Ti": {"Vzz_1e21_V_per_m2": 7.03, "asymmetry": 0.08, "Vzz_axis": "along c", "isotope": "49Ti", "quadrupole_coupling_size_MHz": 42.0, "highest_NQR_line_MHz": 9.0}, "P": {"Vzz_1e21_V_per_m2": -1.01, "asymmetry": 0.0}, "O": {"Vzz_1e21_V_per_m2": -0.28, "asymmetry": 0.33, "isotope": "17O", "quadrupole_coupling_size_MHz": 0.171, "highest_NQR_line_MHz": 0.05}}}, "ground_state": {"method": "r²SCAN", "program": "dft", "energy_above_hull_meV_per_atom": 46, "magnetic_order": "antiferromagnetic"}, "notes_on_the_results": {"notes": ["At Ba, P and O, a coarser mesh of k-points may change the gradient by up to a quarter, or by 0.04 × 10²¹ V/m² where it is small.", "The gradients are those of the magnetic state, whose order, uneven filling of the orbitals or slight distortion can give a site a gradient or an asymmetry that the structure's symmetry forbids. Where it makes a site's atoms differ, the largest is given. Vzz runs from −1.01 to −0.77 at P. An NQR line leaves out the hyperfine field of that order, which would split it.", "The remaining notes are on the crystal's structure and ground state.", "DFT often gives a metal weak moments that the real one lacks, so this one's may not be real.", "In its magnetic order, a distortion shifts atoms by up to 0.02 Å, which is averaged out in the structure that is given."]}, "run_times": {"this_property": ["r²SCAN single point with electric field gradients, 2 runs (24 atoms, spin-polarised): 37 s (200 k-points) and 64 s (432 k-points) on 16 vCPUs (Intel Xeon)."]}}